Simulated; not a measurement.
{"formula": "Pd20Sb7", "space_group": "R-3", "property": "orbital make-up of the electronic states", "method": {"name": "r²SCAN, with Löwdin's projections of the states", "program": "our DFT code", "known_error": "In our tests on 61 crystals, our DFT code and VASP agreed within 0.05 eV on a centre and 1 point on a share nine times in ten, but another choice of orbitals often changes a share by 10 to 60% of itself, and typically moves a centre by 0.1 eV, or by 0.3 for an early metal's d and 0.7 for a metal's p."}, "notes": ["Our DFT code projects the states on free atoms' orbitals, made orthogonal by Löwdin's method, and our own script averages over energy, so counts and shares are approximate.", "A shell's centre is the mean energy of the middle 80% of its filled states, over all its element's atoms, and its marks are the means around their 10% and 90% points. Its count includes its share of the bonds, so a formally empty shell has one too.", "Energies are from the Fermi level, and states are counted down to −12 eV, or −17 for Sb 5s and Sb 5p. A shell may have gaps between its marks, so its centre is a mean and needn't be a level. Weight in a distant band can pull a mark far out, and the centre too.", "Densities of states are of both spins, and are converged to about 5%, except beside narrow peaks and in dips. Those at the Fermi level are averaged over about 0.1 eV, so beside a steep edge they take in its tail.", "The rest of the states lies in shells that aren't named, such as most elements' outer s, or in no orbital, as between the atoms. Most metals' empty p shells aren't projected on, so their neighbours' counts and shares take in part of that weight.", "These states are calculated without spin–orbit coupling, which would split Sb 5p."], "structure": {"cell": {"a": 11.825, "c": 11.097}, "sites": [["Pd", "6c", 0, 0, 0.3773], ["Pd", "18f", 0.0258, 0.2415, 0.4497], ["Pd", "18f", 0.0365, 0.1889, 0.1896], ["Pd", "18f", 0.0469, 0.2501, 0.9406], ["Sb", "3a", 0, 0, 0], ["Sb", "18f", 0.0397, 0.2311, 0.686]], "relaxed_in": "r²SCAN", "starting_structure": "a measured one from the Crystallography Open Database"}, "values": {"filled_shells": {"Pd 4d": {"electrons_per_atom": 9.4, "centre_eV": -2.94, "lower_mark_eV": -5.0, "upper_mark_eV": -1.2}, "Sb 5s": {"electrons_per_atom": 1.5, "centre_eV": -10.38, "lower_mark_eV": -11.4, "upper_mark_eV": -3.6}, "Sb 5p": {"electrons_per_atom": 3.2, "centre_eV": -4.51, "lower_mark_eV": -6.3, "upper_mark_eV": -0.8}}, "states_at_the_fermi_level_per_eV_per_atom": 0.34, "mean_states_per_eV_per_atom_in_ranges_from_the_fermi_level": {"−1.5 to 0 eV": 0.83, "−0.3 to 0 eV": 0.42, "0 to 0.3 eV": 0.33, "0 to 1.5 eV": 0.33}, "shares_at_the_fermi_level_percent": {"Pd 4d": 54, "Sb 5p": 28, "Sb 5s": 5, "the rest": 13}, "states_at_the_fermi_level_per_eV_per_atom_of_its_element": {"Pd 4d": 0.25, "Sb 5s": 0.071, "Sb 5p": 0.37}}, "ground_state": {"method": "r²SCAN", "program": "our DFT code", "energy_above_hull_meV_per_atom": 0, "magnetic_order": "none"}, "notes_on_the_results": {"notes": ["Within 1.5 eV of the Fermi level the density of states, per eV and atom and averaged over about 0.1 eV, is highest (1.70) at the lower end of that range. Within 1.5 eV of the Fermi level it is lowest (0.29) at +1.00 eV."]}, "run_times": {"this_property": ["Our DFT code, r²SCAN single point with density of states (27 atoms, 5×5×5 k-mesh, 9×9×9 k-mesh for the density of states): 1.8 min on 16 vCPUs (AMD EPYC)."]}}